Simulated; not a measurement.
{"formula": "SrAlSi2", "space_group": "P-3m1", "property": "optical response and colour of a metal", "method": {"name": "r²SCAN", "program": "dft", "known_error": "In our tests on 21 metals, its reflectance near 633 nm missed the measured one by 4 percentage points in the median, but by 19 to 28 in copper, TiN and AuAl₂, and in an earlier test by 38 in VN."}, "notes": ["The spectrum is that of independent particles, without local fields or spin–orbit coupling. The free electrons' damping isn't calculated, but taken as 0.1 eV. The transitions between bands are smeared by 0.1 eV, and their lifetimes, which would smooth peaks and dips, are left out.", "A reflectance is a flat surface's at normal incidence, and the colour is that of its mirror reflection in daylight. They and ε are means over polarisations. The film is free-standing and has that mean ε, and the sunlight is AM1.5G. The sphere is far smaller than the wavelength, and a value for a range is a mean over photon energy.", "The lowest plasmon is taken as the first energy at which ε₁ rises through zero with an ε₂ under 2, or under 5 if that zero is sharp. The strongest peak of energy loss can lie far higher. Over 8 eV ε₁ often grazes zero, so the plasmon can be many eV wide, and another zero could have counted. Its energy hasn't been tested against measurement."], "structure": {"cell": {"a": 4.116, "c": 12.49}, "sites": [["Sr", "2c", 0, 0, 0.2003], ["Al", "2d", "1/3", "2/3", 0.4264], ["Si", "2d", "1/3", "2/3", 0.0303], ["Si", "2d", "1/3", "2/3", 0.6336]], "relaxed_in": "r²SCAN", "starting_structure": "a calculated one, made by putting other elements into a structure from the Materials Project or the Crystallography Open Database and relaxing it with the learned potential PET-OMat"}, "values": {"unscreened_plasma_energy_of_free_electrons_eV": 2.35, "least_unscreened_plasma_energy_over_polarisations_eV": 1.67, "polarisation_of_plasmon_and_onset": "across c", "lowest_plasmon_eV": 13.75, "interband_onset_eV": null, "reflectance_percent": {"450 nm": 42, "550 nm": 41, "633 nm": 40, "650 nm": 40}, "permittivity_at_633_nm": {"ε1": 13, "ε2": 11}, "interband_ε2": {"0.5 eV": 2.7, "0.75 eV": 3.2, "1 eV": 6.0, "1.25 eV": 7.8, "1.5 eV": 7.8, "2 eV": 10, "3 eV": 19, "5 eV": 9.9}, "colour_CIELAB": {"L*": 70, "a*": -1, "b*": -2, "C*": 3}, "sunlight_absorbed_by_an_opaque_piece_percent": 60, "daylight_through_a_10_nm_film_percent": 32, "width_of_hyperbolic_range_eV": 0.1, "absorption_of_a_small_sphere_in_water_um2_per_um3": {"400 to 700 nm": 7.3, "700 to 1350 nm": 3.0}, "mean_interband_ε2_from_800_to_2500_nm": 5.8}, "ground_state": {"method": "r²SCAN", "program": "dft", "energy_above_hull_meV_per_atom": 14, "magnetic_order": "none"}, "notes_on_the_results": {"notes": ["The free electrons' plasma energy is 2.35 eV (2.6 across c and 1.7 along c). The plasmon is given for light polarised across c, where the crystal conducts best. That polarisation's ε₁ first rises through zero at 0.62 eV, but with an ε₂ of 4.8 that is too damped to count as a plasmon. With such a loss a zero counts only if its width is under a fifth of its energy, and this one's width is 0.15 eV, which depends on the assumed damping. The lowest zero that is sharp, or has little loss, is the plasmon at 13.75 eV.", "Up to 8 eV, the mean ε₂ of the transitions between bands has a local peak of 27 at 3.2 eV. For light polarised across c, the ε₂ of the transitions between bands is already over 1 at 0.3 eV, the lowest energy that is looked at, so no onset is given. A clear window, in which it stays under 1 just above the plasmon, is looked for only where the plasmon lies under 5 eV.", "At 633 nm, depending on the polarisation, it reflects 38% across c and 44% along c, a contrast of 6 points.", "Between 0.5 and 5 eV, a small sphere of it in water absorbs with its most prominent peak at 0.58 eV, where its cross-section for each volume is 7.9 μm² per μm³ and ε is −2.7 + 5.5i for the polarisation that absorbs most. By 5 eV that cross-section has risen further, to 45. The sphere's plasmon needs ε₁ near −3.5 and a small ε₂.", "From 0.43 eV to 0.53 eV the crystal is hyperbolic: ε₁ is negative for one polarisation and positive for another, and in both larger in size than ε₂. The loss matters least at 0.45 eV, where ε is −16 + 10i across c and 6.9 + 4.6i along c. Its lower end is set by the positive ε₁, and just beyond it ε is 4.4 + 5.1i along c. Its upper end is set by the negative ε₁, and just beyond it ε is −6.0 + 6.5i across c."]}, "run_times": {"this_property": ["r²SCAN single point with independent-particle optics (8 atoms, 432 k-points, 84 bands, k·p interpolation between the k-points): 55 s on 4 vCPUs (AMD EPYC)."]}}